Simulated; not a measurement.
{"formula": "Pa3SiN6", "space_group": "Cmc2_1", "property": "magnetic ground state among collinear orders", "method": {"name": "r²SCAN", "program": "dft", "known_error": "On compounds of Ce, Yb and the actinides in our tests, it told rightly whether a magnet has a net moment or is an antiferromagnet in 29 of 41, and gave moments to 30 of 43 that have no magnetic order. Its competing phases and elements may have used any of our builds. Put on one zero, their energies agreed within 0.13 meV per atom in nine of ten, but about one magnetic run in fifty ended in another state."}, "notes": ["The moments are spins alone, and a site's is that within a sphere whose radius is about 0.4 of its atom's shortest bond.", "A label such as Pa1 counts that element's sites, in the structure's order.", "The values with spin–orbit coupling rest on a further run, with no atom moved and the spins started along c. All the others leave it out.", "Few compounds of Pa have been made, so a missing competing phase is likelier than usual.", "The ground state's two gaps alone don't show whether spin–orbit coupling has inverted the bands."], "caution": "Some of these results are doubtful; see the notes after them.", "values": {"magnetic_order": "ferromagnetic", "kind_of_order_is_decided_in_this_method": true, "net_moment_μB_per_formula_unit": 1.0, "magnetisation_T": 0.086, "site_moments_μB": {"Pa1": 0.07, "Pa2": 0.3}, "with_spin_orbit": {"sizes_of_spin_moments_μB": {"Pa": {"from": 0.07, "to": 0.27}}, "net_spin_moment_μB_per_formula_unit": 0.93}, "without_it_on_the_same_k_points": {"sizes_of_spin_moments_μB": {"Pa": {"from": 0.07, "to": 0.3}}, "net_spin_moment_μB_per_formula_unit": 1.0}, "list_of_orders": [{"order": "parallel spins", "energy_meV_per_magnetic_atom": 0}, {"order": "spins opposed in half of the Pa2–Pa2 pairs at 3.63 Å, half at 4.33 Å, half at 4.97 Å and none at 5.76 Å", "energy_meV_per_magnetic_atom": 1.8}, {"order": "spins opposed in half of the Pa2–Pa2 pairs at 3.63 Å, half at 4.33 Å, half at 4.97 Å and all at 5.76 Å", "energy_meV_per_magnetic_atom": 2.1}, {"order": "spins opposed in all of the Pa2–Pa2 pairs at 3.63 Å, none at 4.33 Å, all at 4.97 Å and all at 5.76 Å", "energy_meV_per_magnetic_atom": 2.2}]}, "structure": {"cell": {"a": 8.96, "b": 11.314, "c": 5.374}, "sites": [["Pa", "4a", 0, 0.107, 0], ["Pa", "8b", 0.1894, 0.3919, 0.033], ["Si", "4a", 0, 0.3047, 0.5805], ["N", "4a", 0, 0.2822, 0.2584], ["N", "4a", 0, 0.4509, 0.6867], ["N", "8b", 0.1496, 0.2371, 0.7415], ["N", "8b", 0.1579, 0.0122, 0.2703]], "relaxed_in": "r²SCAN", "starting_structure": "a calculated one from the Alexandria database"}, "ground_state": {"method": "r²SCAN", "program": "dft", "energy_above_hull_meV_per_atom": 70}, "notes_on_the_results": {"notes": ["By their coarse meshes of k-points, the list's energies can be several meV off.", "The pairs that N bridges at over 140° are Pa–N–Pa at 4.97 Å (146°).", "This is the lowest state found from 14 collinear starts. The list's distances and energies, per magnetic atom, are from rougher runs with fewer k-points, on the structure relaxed from parallel spins. With the full k-points, and relaxed only where that promised a gain, the best other state lies 1.8 meV per magnetic atom higher. The list leaves out further states, from +2.8 up. The atoms that count as magnetic here are 2/3 of the Pa.", "In r²SCAN, a gap as narrow as this crystal's is often half the real one, or less."]}}